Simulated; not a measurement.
{"formula": "AlO(OH)", "space_group": "Pmn2_1", "property": "relaxed structure and ground state", "method": {"name": "optB86b-vdW", "program": "VASP 6.6.1", "in_general": "The crystal is relaxed with density functional theory in VASP, a plane-wave PAW code, using optB86b-vdW, a nonlocal van der Waals functional, with spin. DFT starts from a learned potential's guess (PET-MAD or PET-OMat) where that lies near the starting structure, and from the starting structure too where the guess goes far. A few collinear magnetic orders are tried wherever a moment survives, and the relaxation keeps the starting symmetry unless such an order lowers it. All this is at 0 K, for perfectly ordered crystals, without zero-point energy, spin–orbit coupling or a Hubbard U. VASP gives the energies, forces and stresses, and our own optimiser moves the atoms and the cell, with the stress corrected for the finite cutoff."}, "structure": {"cell": {"a": 2.85, "b": 4.234, "c": 4.738}, "sites": [["Al", "2a", 0, 0.2264, 0], ["O", "2a", 0, 0.0027, 0.3431], ["O", "2a", 0, 0.4987, 0.6457], ["H", "2a", 0, 0.2998, 0.5157]], "relaxed_in": "optB86b-vdW", "starting_structure": "a measured one from the Crystallography Open Database", "before_relaxation": {"space_group": "Pmn2_1", "cell": {"a": 2.832, "b": 4.224, "c": 4.712}, "sites": [["Al", "2a", 0, 0.2251, 0], ["O", "2a", 0, 0.0013, 0.344], ["O", "2a", 0, 0.5008, 0.647], ["H", "2a", 0, 0.3002, 0.5166]]}}, "values": {"volume_Å3_per_atom": 7.15, "density_g_per_cm3": 3.48, "formation_energy_eV_per_atom": -2.425, "band_gap_eV": 5.95, "least_direct_gap_eV": 5.95, "magnetic_order": "none"}, "measured": ["Measured at an unlisted temperature: a = 2.832 Å, b = 4.224 Å and c = 4.712 Å (Komatsu et al., Physics and Chemistry of Minerals 38, 727, 2011; COD 1544547). That crystal was made under high pressure. The relaxed volume is 1.4% larger. In the measured cell, the relaxed fractional coordinates put every atom within 0.01 Å of its measured place."], "notes_on_the_results": {"notes": ["Relaxed AlO(OH): space group Pmn2_1, 8 atoms in the primitive cell, 7.15 Å³ per atom, 3.48 g/cm³", "Neighbours: Al has 6 O (3 at 1.88, 2 at 1.97 and 1 at 2.04 Å) [AlO₆ octahedron, angles 84 to 99°]. O1 has 1 H at 1.50 Å on another atom and 3 Al at 1.88 Å. O2 has 1 H at 1.04 Å and 3 Al (2 at 1.97 and 1 at 2.04 Å). H has 1 O at 1.04 Å, and faces 1 O at 1.50 Å (O–H···O 177°). The shortest Al–Al distance is 2.85 Å.", "Formation energy: −2.425 eV per atom, from fcc Al (space group Fm-3m), O₂ molecules and H₂ molecules.", "Magnetism: no moments survive from a start with parallel spins.", "Band gap (optB86b-vdW): 5.95 eV, direct, at Γ."]}, "run_times": {"this_calculation": ["VASP, optB86b-vdW single point, 2 runs (8 atoms): 15 s (90 k-points, spin-polarised, light settings) and 25 s (350 k-points) on 16 vCPUs (Intel Xeon).", "The learned potential PET-OMat, finite-difference Hessian to precondition DFT's relaxation (8 atoms): 12 s on 4 vCPUs (AMD EPYC).", "VASP, optB86b-vdW relaxation (8 atoms, 90 k-points, 4 steps): 41 s on 16 vCPUs (Intel Xeon).", "VASP, optB86b-vdW single point with band energies (8 atoms, 144 k-points, bands at 180 k-points): 31 s on 16 vCPUs (Intel Xeon).", "Together these used 31 vCPU-minutes."]}}